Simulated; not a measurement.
{"formula": "Zn3(AsO4)2·4H2O", "space_group": "P-1", "property": "elastic stiffness", "method": {"name": "r²SCAN, from the stresses under strains of about 1% with the atoms relaxed, at 0 K", "program": "dft", "known_error": "In our tests of r²SCAN on semiconductors and insulators without moments, the bulk modulus was typically 6% from the measured one (167 crystals), and the shear modulus 4%, mostly too high (57)."}, "notes": ["The constants are the independent ones, in Voigt's notation, with x along a and y in the plane of a and b.", "The first three moduli are a polycrystal's, as Hill's means of Reuss's and Voigt's bounds, and they give the sound speeds and the Debye temperature. The hydrostatic bulk modulus is a single crystal's, in the limit of zero pressure. The minimum conductivity is Cahill's estimate of what vibrations alone would carry in the same solid fully disordered, at high temperature, and isn't the crystal's.", "An elastically stable crystal can still have unstable vibrations.", "The remaining notes are on the crystal's structure and ground state.", "The gap in r²SCAN is typically 20 to 30% too narrow, by our tests."], "structure": {"cell": {"a": 5.412, "b": 5.945, "c": 7.604, "alpha": 92.82, "beta": 94.98, "gamma": 90.96}, "sites": [["Zn", "1a", 0, 0, 0], ["Zn", "2i", 0.3133, 0.2407, 0.3979], ["H", "2i", 0.2462, 0.3949, 0.0312], ["H", "2i", 0.2481, 0.7692, 0.7734], ["H", "2i", 0.264, 0.3005, 0.8342], ["H", "2i", 0.3972, 0.7716, 0.9605], ["As", "2i", 0.164, 0.7391, 0.3696], ["O", "2i", 0.1395, 0.3052, 0.6065], ["O", "2i", 0.1894, 0.9732, 0.2486], ["O", "2i", 0.2291, 0.7617, 0.901], ["O", "2i", 0.2778, 0.5147, 0.2622], ["O", "2i", 0.2747, 0.2587, 0.9583], ["O", "2i", 0.33, 0.8031, 0.5645]], "relaxed_in": "r²SCAN", "starting_structure": "a calculated one from the Materials Project"}, "values": {"bulk_modulus_GPa": 53.1, "shear_modulus_GPa": 25.2, "young_modulus_GPa": 65.2, "poisson_ratio": 0.3, "elastically_stable": true, "elastic_constants_GPa": {"C11": 75.6, "C12": 22.7, "C13": 42.4, "C22": 114, "C23": 37.9, "C33": 124, "C44": 20.4, "C55": 26.5, "C66": 17.6, "C14": -1.1, "C15": 10.3, "C16": -5.0, "C24": -6.0, "C25": 10.1, "C26": -4.3, "C34": -7.0, "C35": 7.8, "C36": -4.9, "C45": 0.9, "C46": 2.5, "C56": -0.9}, "density_g_per_cm3": 3.73, "hydrostatic_bulk_modulus_GPa": 48.5, "bulk_modulus_bounds_GPa": [48.5, 57.8], "shear_modulus_bounds_GPa": [23.4, 27.0], "universal_anisotropy_index": 0.96, "bulk_over_shear_modulus": 2.11, "young_moduli_along_x_y_z_GPa": [57.7, 98.1, 93.1], "linear_compressibilities_along_x_y_z_per_TPa": [10.9, 6.57, 3.2], "longitudinal_sound_speed_km_per_s": 4.82, "transverse_sound_speed_km_per_s": 2.6, "mean_sound_speed_km_per_s": 2.9, "debye_temperature_K": 404, "minimum_lattice_thermal_conductivity_W_per_m_K": 1.2}, "ground_state": {"method": "r²SCAN", "program": "dft", "energy_above_hull_meV_per_atom": 0, "magnetic_order": "none"}, "run_times": {"this_property": ["r²SCAN relaxation in a fixed cell for the elastic constants, 13 runs (25 atoms, 80 k-points): from 14 s (2 steps) to 31 s (6 steps) on 16 vCPUs (AMD EPYC), summing to 4.9 min."]}}